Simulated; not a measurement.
{"series": "Scattering at the faces of Hf2Si (CuAl2 type), flat and bare", "what_changes": "the face", "about": "These values are gathered from the members' own records, and the series may have further members that aren't given here. A pair of members is compared in the methods that have both. The methods disagree on it if two put it in opposite orders, each by more than any stated margin, and it's otherwise too close to tell if one is within that margin. Signs are counted likewise. A percentage is null where the mean size is within the margin. Agreement between methods doesn't show that they're right.", "quantities": [{"quantity": "drift_lost", "methods_and_checks": ["Plane-wave PAW DFT in the DFT code gave the probabilities with which the face reflects each Bloch state at the Fermi level of a half-infinite crystal into each other one. Boltzmann's equation then gave what that costs a current along the face, with the crystal's own band velocities and one mean free path for all states. Nothing is fitted. Each face is flat, and was relaxed in r²SCAN in its smallest repeat. All methods share those structures. Faces and their endings were chosen by their geometry, and not by their energies. drift_lost is 0 for a face that keeps every electron's velocity along it, and 1 for a diffuse one, and it passes 1 where electrons are turned back. One minus it is the specularity that gives a thick film the same resistivity under Fuchs' boundary condition on this crystal's own Fermi surface. That isn't the one that the free-electron formula would fit, nor the share that keeps its wavevector. The added resistivity times the thickness is for one such face on a film that is much thicker than the mean free path, and doesn't depend on that path. Both are means over the current's directions in the face, unless one is named. A point defect's cross-section is the rise in drift_lost over the flat bare face's, times the area for each defect. The atoms are frozen. Left out are roughness on scales beyond the cell, any conduction by surface states or by a covering layer itself, collisions while an electron lingers at the face, and a thin film's own quantised bands. This method missed its lab check. The main method differed from 14 measured rises in resistivity of thin single-crystal films, of 6 elemental metals, by a factor of 1.8 on average (all too low), with a guessed roughness or cover and the other face diffuse. In the one magnet it was over fourfold too low. It differed from 12 measured effects of covering or roughening a face by a factor of 2.0 on average, and on differences between one metal's covers did hardly better than predicting none. Nearly all of those measurements are from one laboratory. No compound has a firm check. Earlier calculations of scattering at faces missed too. For adsorbates in eight small cells, a cutoff of 570 eV, a thicker slab and a denser self-consistent mesh each moved drift_lost by at most 1.5%, four times the summed k-points by at most 3% (but one bare face's by 7%), and a deeper and finer relaxation by at most 6%. Cells 1.5 times as wide moved it by at most 3% for four rough faces and by +13% for an oxidised one, and raised four lone adsorbates' cross-sections by 0 to 23%. A smearing of 0.2 eV can itself change a face's reflections. Quantum wave packets, in tight-binding models fitted to DFT, were run on wide unrelaxed films 4 to 10 nm thick, with a lifetime of 15 fs. Their rise over the bulk's resistivity was the following multiple of this model's for the same finite film: 1.07 to 1.4 for rough Cu(111) and Cu(100), 1.4 to 1.6 for rough Rh(111), 1.6 to 2.4 for rough Mo(100), 0.8 to 0.9 for flat Cu(111), 1.2 to 1.3 for flat Rh(111), and 1.6 to 1.9 for flat Mo(100). On flat Cu(100) they gave a rise of 2 to 4%, where this model gives under 0.5%."], "members": [{"member": "Hf2Si(110), ending in Hf that lies 0.87 Å above the next layer, of Si", "r²SCAN": 0.285, "PBEsol": 0.27, "LAK": 0.27, "PBEsol+SOC": 0.274}, {"member": "Hf2Si(101), ending in Hf that lies 0.38 Å above the next layer, of Si", "r²SCAN": 0.648, "PBEsol": 0.648, "LAK": 0.683, "PBEsol+SOC": 0.636}], "agreement": {"margin": 0.02, "all methods": {"on_each_member's_sign": {"agree": 2, "disagree": 0}, "on_each_pair's_order": {"agree": 1, "disagree": 0}}, "PBEsol against r²SCAN": {"on_each_member's_sign": {"agree": 2, "disagree": 0}, "on_each_pair's_order": {"agree": 1, "disagree": 0}, "mean_difference": -0.0075, "mean_absolute_difference_as_percent_of_the_mean_size": 1.6, "mean_absolute_difference_in_changes_between_members_as_percent_of_their_mean_size": 4.1}, "LAK against r²SCAN": {"on_each_member's_sign": {"agree": 2, "disagree": 0}, "on_each_pair's_order": {"agree": 1, "disagree": 0}, "mean_difference": 0.01, "mean_absolute_difference_as_percent_of_the_mean_size": 5.4, "mean_absolute_difference_in_changes_between_members_as_percent_of_their_mean_size": 13.8}, "PBEsol+SOC against r²SCAN": {"on_each_member's_sign": {"agree": 2, "disagree": 0}, "on_each_pair's_order": {"agree": 1, "disagree": 0}, "mean_difference": -0.0115, "mean_absolute_difference_as_percent_of_the_mean_size": 2.5, "mean_absolute_difference_in_changes_between_members_as_percent_of_their_mean_size": 0.3}}}, {"quantity": "one face's added resistivity times the film's thickness, in µΩ cm nm", "methods_and_checks": ["Plane-wave PAW DFT in the DFT code gave the probabilities with which the face reflects each Bloch state at the Fermi level of a half-infinite crystal into each other one. Boltzmann's equation then gave what that costs a current along the face, with the crystal's own band velocities and one mean free path for all states. Nothing is fitted. Each face is flat, and was relaxed in r²SCAN in its smallest repeat. All methods share those structures. Faces and their endings were chosen by their geometry, and not by their energies. drift_lost is 0 for a face that keeps every electron's velocity along it, and 1 for a diffuse one, and it passes 1 where electrons are turned back. One minus it is the specularity that gives a thick film the same resistivity under Fuchs' boundary condition on this crystal's own Fermi surface. That isn't the one that the free-electron formula would fit, nor the share that keeps its wavevector. The added resistivity times the thickness is for one such face on a film that is much thicker than the mean free path, and doesn't depend on that path. Both are means over the current's directions in the face, unless one is named. A point defect's cross-section is the rise in drift_lost over the flat bare face's, times the area for each defect. The atoms are frozen. Left out are roughness on scales beyond the cell, any conduction by surface states or by a covering layer itself, collisions while an electron lingers at the face, and a thin film's own quantised bands. This method missed its lab check. The main method differed from 14 measured rises in resistivity of thin single-crystal films, of 6 elemental metals, by a factor of 1.8 on average (all too low), with a guessed roughness or cover and the other face diffuse. In the one magnet it was over fourfold too low. It differed from 12 measured effects of covering or roughening a face by a factor of 2.0 on average, and on differences between one metal's covers did hardly better than predicting none. Nearly all of those measurements are from one laboratory. No compound has a firm check. Earlier calculations of scattering at faces missed too. For adsorbates in eight small cells, a cutoff of 570 eV, a thicker slab and a denser self-consistent mesh each moved drift_lost by at most 1.5%, four times the summed k-points by at most 3% (but one bare face's by 7%), and a deeper and finer relaxation by at most 6%. Cells 1.5 times as wide moved it by at most 3% for four rough faces and by +13% for an oxidised one, and raised four lone adsorbates' cross-sections by 0 to 23%. A smearing of 0.2 eV can itself change a face's reflections. Quantum wave packets, in tight-binding models fitted to DFT, were run on wide unrelaxed films 4 to 10 nm thick, with a lifetime of 15 fs. Their rise over the bulk's resistivity was the following multiple of this model's for the same finite film: 1.07 to 1.4 for rough Cu(111) and Cu(100), 1.4 to 1.6 for rough Rh(111), 1.6 to 2.4 for rough Mo(100), 0.8 to 0.9 for flat Cu(111), 1.2 to 1.3 for flat Rh(111), and 1.6 to 1.9 for flat Mo(100). On flat Cu(100) they gave a rise of 2 to 4%, where this model gives under 0.5%."], "members": [{"member": "Hf2Si(110), ending in Hf that lies 0.87 Å above the next layer, of Si", "r²SCAN": 9.63, "PBEsol": 8.47, "LAK": 9.21, "PBEsol+SOC": 8.74}, {"member": "Hf2Si(101), ending in Hf that lies 0.38 Å above the next layer, of Si", "r²SCAN": 39.8, "PBEsol": 37.75, "LAK": 44.32, "PBEsol+SOC": 36.93}], "agreement": {"margin": 0.3, "all methods": {"on_each_member's_sign": {"agree": 2, "disagree": 0}, "on_each_pair's_order": {"agree": 1, "disagree": 0}}, "PBEsol against r²SCAN": {"on_each_member's_sign": {"agree": 2, "disagree": 0}, "on_each_pair's_order": {"agree": 1, "disagree": 0}, "mean_difference": -1.6, "mean_absolute_difference_as_percent_of_the_mean_size": 6.5, "mean_absolute_difference_in_changes_between_members_as_percent_of_their_mean_size": 2.9}, "LAK against r²SCAN": {"on_each_member's_sign": {"agree": 2, "disagree": 0}, "on_each_pair's_order": {"agree": 1, "disagree": 0}, "mean_difference": 2.05, "mean_absolute_difference_as_percent_of_the_mean_size": 10.0, "mean_absolute_difference_in_changes_between_members_as_percent_of_their_mean_size": 16.4}, "PBEsol+SOC against r²SCAN": {"on_each_member's_sign": {"agree": 2, "disagree": 0}, "on_each_pair's_order": {"agree": 1, "disagree": 0}, "mean_difference": -1.88, "mean_absolute_difference_as_percent_of_the_mean_size": 7.6, "mean_absolute_difference_in_changes_between_members_as_percent_of_their_mean_size": 6.6}}}]}